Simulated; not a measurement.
{"formula": "Ba3SrPtBi2", "space_group": "Immm", "property": "Bader charges", "method": {"name": "r²SCAN+rVV10, with Bader's analysis of the density", "program": "our DFT code", "known_error": "In our tests on over 100 crystals, our DFT code's and VASP's mean charges of an element differed by 0.01 e in the median, and by about 0.3 e at most, in perchlorates, where our DFT code's match a calculation with all the electrons."}, "notes": ["Sites are numbered by element in the order of the structure's list, and are given only where an element's atoms differ by 0.05 e or more.", "A Bader charge is not an oxidation state: in a salt it's usually smaller, and in an alloy it also counts how the atoms share the space.", "Our own script averages the atoms' charges, and gives any maximum of the density on a bond between two like atoms of a non-metal or metalloid to those atoms.", "The values leave out spin–orbit coupling.", "The remaining notes are on the crystal's structure and ground state.", "The ground state's two gaps alone don't show whether spin–orbit coupling has inverted the bands.", "Without spin–orbit coupling, the gap in r²SCAN+rVV10 of a compound of Pb, Bi or Po can be far wider than the real one, as it is in PbTe and Bi₂Te₃.", "With spin–orbit coupling a gap in r²SCAN+rVV10 is usually too narrow, unless the bands are inverted, so it needn't be nearer the real one than the gap without."], "structure": {"cell": {"a": 5.636, "b": 5.694, "c": 18.309}, "sites": [["Ba", "2a", 0, 0, 0], ["Ba", "4j", 0.5, 0, 0.3232], ["Sr", "2c", 0.5, 0.5, 0], ["Pt", "2d", 0.5, 0, 0.5], ["Bi", "4j", 0.5, 0, 0.1319]], "relaxed_in": "r²SCAN+rVV10", "starting_structure": "a calculated one from the Alexandria database"}, "values": {"mean_charges_e": {"Ba": 1.28, "Sr": 1.35, "Pt": -1.47, "Bi": -1.86}, "charges_of_unlike_sites_e": {"Ba1": 1.2, "Ba2": 1.31}, "mean_basin_volumes_Å3": {"Ba": 32.7, "Sr": 21.2, "Pt": 34.1, "Bi": 70.2}}, "ground_state": {"method": "r²SCAN+rVV10", "program": "our DFT code", "energy_above_hull_meV_per_atom": 103, "magnetic_order": "none"}, "run_times": {"this_property": ["Our DFT code, r²SCAN+rVV10 single point with Bader charges (7 atoms, 147 k-points): 29 s on 4 vCPUs (Intel Xeon)."]}}